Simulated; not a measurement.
{"formula": "Ag", "space_group": "Im-3m", "property": "relaxed structure and formation energy", "method": {"name": "r²SCAN", "program": "dft", "known_error": "On elements in our tests, it missed measured volumes by 1.5% on average. Its competing phases and elements may have used any of our builds. Put on one zero, their energies agreed within 0.13 meV per atom in nine of ten, but about one magnetic run in fifty ended in another state."}, "notes": ["A learned potential took the relaxation's first steps, and DFT finished it. No distortion of lower symmetry was looked for, except any that an order of spins or orbitals brings, so the crystal may be unstable against one.", "The hull is built from a list of measured and predicted phases of these elements, in the same method. Most of those were relaxed by a learned potential and then loosely by DFT, which in a few left the potential's cell as it was.", "In our tests the cohesive energies of 22 transition metals missed by 0.4 eV per atom on average, and a compound carries its elements' errors in proportion.", "The states at the Fermi level are averaged over about 0.1 eV.", "The formation energy is relative to fcc Ag."], "caution": "Some of these results are doubtful; see the notes after them.", "values": {"formation_energy_eV_per_atom": 0.03, "energy_above_hull_meV_per_atom": 30, "cohesive_energy_eV_per_atom": 2.84, "band_gap_eV": 0.0, "states_at_fermi_level_per_eV_per_atom": 0.27, "unenhanced_sommerfeld_coefficient_mJ_per_K2_per_mol_of_atoms": 0.64, "density_g_per_cm3": 10.29, "volume_Å3_per_atom": 17.41, "magnetic_order": "none", "dimensions_of_bonding": 3, "is_polar": false, "nearest_neighbours_Å": {"Ag–Ag": 2.83}, "neighbours": {"Ag": "14 Ag (8 at 2.83 and 6 at 3.27 Å)"}}, "measured": ["Measured on Ag (Fm-3m): Sommerfeld coefficient 0.646 mJ/(K²·mol of atoms) (low-temperature specific heat).", "Measured on Ag (Fm-3m): Sommerfeld coefficient 0.628 mJ/(K²·mol of atoms).", "Measured on Ag (phase not stated): band gap 0 eV (a metal, no gap).", "Measured on Ag (Fm-3m): band gap 0 eV (a metal, no gap).", "Measured on Ag (Fm-3m): cohesive energy 3 eV per atom (heat of atomization).", "Measured on Ag (Fm-3m): cohesive energy 2.95 eV per atom (0 K).", "Measured on Ag (Fm-3m): cohesive energy 69.12 kcal/mol (enthalpy of atomisation at 298 K).", "Measured on Ag (cubic close-packed, Fm-3m): density 10.5 g/cm³.", "Measured on Ag (phase not stated): density 10.5 g/cm³ (293 K, cubic).", "Measured on Ag (Fm-3m): density 10.5 g/cm³ (bulk).", "Measured on Ag (Fm-3m): volume 16.87 Å³/atom (diffraction).", "Measured on Ag (Fm-3m): volume 17.05 Å³/atom (293 K, diffraction)."], "structure": {"cell": {"a": 3.265}, "sites": [["Ag", "2a", 0, 0, 0]], "relaxed_in": "r²SCAN", "before_relaxation": {"source": "a calculated one from the Open Quantum Materials Database", "space_group": "Im-3m", "cell": {"a": 3.302}, "sites": [["Ag", "2a", 0, 0, 0]]}}, "notes_on_the_results": {"notes": ["In a separate calculation of its elastic constants at 0 K, a strain lowered the structure's energy, so it came out mechanically unstable. These values are for it undistorted.", "Another structure of this formula, a measured one (COD 9013045) in space group Fm-3m, lies 29 meV per atom below the crystal. That structure has a formation energy of 0.002 eV per atom and 17.3 Å³ per atom, and is listed with 1 atom in its primitive cell. On its own mesh of k-points, that structure's gap is zero in r²SCAN.", "No lower state came from starting with parallel spins."]}, "run_times": {"relaxation_and_ground_state": ["The learned potential PET-MAD, first guess at the structure, which DFT may not use (1 atom): 10 s on 4 vCPUs (AMD EPYC).", "r²SCAN single point, 3 runs (1 atom): from 4 s (15×15×15 k-mesh, light settings) to 5 s (15×15×15 k-mesh, spin-polarised, light settings) on 4 vCPUs (AMD EPYC), summing to 14 s.", "r²SCAN relaxation, 2 runs (1 atom, 5 steps): 6 s (18×18×18 k-mesh) and 8 s (23×23×23 k-mesh) on 4 vCPUs (AMD EPYC).", "r²SCAN single point with band energies (1 atom, 14×14×14 k-mesh, bands at 376 k-points): 5 s on 4 vCPUs (AMD EPYC).", "Together these used 2.9 vCPU-minutes."]}}